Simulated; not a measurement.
{"formula": "K2NiH6", "space_group": "Fm-3m", "property": "relaxed structure and formation energy", "method": {"name": "r²SCAN", "program": "dft", "known_error": "On compounds other than oxides and halides in our tests, it missed measured formation enthalpies by 0.06 eV per atom and volumes by 1.6% on average. Its competing phases and elements may have used any of our builds. Put on one zero, their energies agreed within 0.13 meV per atom in nine of ten, but about one magnetic run in fifty ended in another state."}, "notes": ["A learned potential took the relaxation's first steps, and DFT finished it. No distortion of lower symmetry was looked for, except any that an order of spins or orbitals brings, so the crystal may be unstable against one.", "The hull is built from a list of measured and predicted phases of these elements, in the same method. Most of those were relaxed by a learned potential and then loosely by DFT, which in a few left the potential's cell as it was.", "In our tests the cohesive energies of 22 transition metals missed by 0.4 eV per atom on average, and a compound carries its elements' errors in proportion.", "The formation energy leaves out zero-point energy, which matters with so much hydrogen.", "The formation energy is relative to bcc K, ferromagnetic fcc Ni and H₂ molecules.", "Our list of phases has no other structure of this formula, so none was compared.", "The gap in r²SCAN is typically 20 to 30% too narrow, by our tests."], "values": {"formation_energy_eV_per_atom": -0.281, "energy_above_hull_meV_per_atom": 0, "cohesive_energy_eV_per_atom": 2.54, "band_gap_eV": 3.75, "gap_is_direct": true, "least_direct_gap_eV": 3.75, "density_g_per_cm3": 1.91, "volume_Å3_per_atom": 13.82, "magnetic_order": "none", "dimensions_of_bonding": 3, "is_polar": false, "nearest_neighbours_Å": {"Ni–H": 1.5, "K–H": 2.84}, "neighbours": {"K": "12 H at 2.84 Å [distorted KH₁₂ cuboctahedron]", "Ni": "6 H at 1.50 Å [NiH₆ octahedron]", "H": "1 Ni at 1.50 Å and 4 K at 2.84 Å"}, "shortest_distances_of_other_pairs_Å": {"K–Ni": 3.43, "K–K": 3.96}, "lowest_mixture_of_other_formulas": [{"formula": "K2NiH5", "space_group": "P4/mmm", "share_of_atoms": 0.889, "formation_energy_eV_per_atom": -0.254, "structure_is_from": "Alexandria"}, {"formula": "H2", "share_of_atoms": 0.111}], "energy_above_that_mixture_meV_per_atom": -55}, "structure": {"cell": {"a": 7.924}, "sites": [["K", "8c", 0.25, 0.25, 0.25], ["Ni", "4a", 0, 0, 0], ["H", "24e", 0.1889, 0, 0]], "relaxed_in": "r²SCAN", "before_relaxation": {"source": "a calculated one, made by putting other elements into a structure from the Materials Project or the Crystallography Open Database and relaxing it with the learned potential PET-OMat", "space_group": "I4/mmm", "cell": {"a": 5.667, "c": 7.93}, "sites": [["K", "4d", 0, 0.5, 0.25], ["Ni", "2a", 0, 0, 0], ["H", "4e", 0, 0, 0.1909], ["H", "8h", 0.1887, 0.1887, 0]]}}, "notes_on_the_results": {"notes": ["The crystal's relaxation began in space group I4/mmm with 9 atoms in the primitive cell, and ended within 0.03 Å of the higher symmetry of space group Fm-3m.", "The relaxed crystal is itself among the listed phases, one built by analogy with a form of K₂PtH₆.", "No moments survive from a start with parallel spins.", "The band gap is direct, at X. The valence bands are as high at W, to within 0.01 eV."]}, "run_times": {"relaxation_and_ground_state": ["r²SCAN single point, 2 runs (9 atoms): 6 s (7×7×7 k-mesh) and 23 s (75 k-points, spin-polarised) on 4 vCPUs.", "r²SCAN relaxation (9 atoms, 75 k-points, 6 steps): 7 s on 4 vCPUs (Intel Xeon 6975P-C).", "r²SCAN single point with band energies, 2 runs (9 atoms, 4×4×4 k-mesh): 3 s (bands at 19 k-points) and 5 s (bands at 34 k-points) on 4 vCPUs.", "Together these used 2.9 vCPU-minutes."]}}